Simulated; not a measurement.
{"formula": "Li2AgInCl6", "space_group": "R3", "property": "relaxed structure and formation energy", "method": {"name": "r²SCAN", "program": "dft", "known_error": "On oxides and halides in our tests, it missed measured formation enthalpies by 0.07 eV per atom and volumes by 1% on average. Its competing phases and elements may have used any of our builds. Put on one zero, their energies agreed within 0.13 meV per atom in nine of ten, but about one magnetic run in fifty ended in another state."}, "notes": ["A learned potential took the relaxation's first steps, and DFT finished it. No distortion of lower symmetry was looked for, except any that an order of spins or orbitals brings, so the crystal may be unstable against one.", "The hull is built from a list of measured and predicted phases of these elements, in the same method. Most of those were relaxed by a learned potential and then loosely by DFT, which in a few left the potential's cell as it was.", "In our tests the cohesive energies of 22 transition metals missed by 0.4 eV per atom on average, and a compound carries its elements' errors in proportion.", "A label such as Li1 counts that element's sites, in the structure's order.", "The formation energy is relative to bcc Li, fcc Ag, tetragonal In and Cl₂ molecules.", "Our list of phases has no other structure of this formula, so none was compared.", "r²SCAN puts Cu's and Ag's filled d levels too high, so such a compound's gap is typically 1 to 2 eV too narrow, and can close."], "structure": {"cell": {"a": 6.497, "c": 17.873}, "sites": [["Li", "3a", 0, 0, 0], ["Li", "3a", 0, 0, 0.4885], ["Ag", "3a", 0, 0, 0.201], ["In", "3a", 0, 0, 0.6829], ["Cl", "9b", 0.0129, 0.3392, 0.7549], ["Cl", "9b", 0.0147, 0.6362, 0.2587]], "relaxed_in": "r²SCAN", "before_relaxation": {"source": "a calculated one from the Alexandria database", "space_group": "R3", "cell": {"a": 6.572, "c": 18.043}, "sites": [["Li", "3a", 0, 0, 0], ["Li", "3a", 0, 0, 0.4882], ["Ag", "3a", 0, 0, 0.2044], ["In", "3a", 0, 0, 0.6828], ["Cl", "9b", 0.0141, 0.3402, 0.7537], ["Cl", "9b", 0.0159, 0.6354, 0.2577]]}}, "values": {"formation_energy_eV_per_atom": -1.508, "energy_above_hull_meV_per_atom": 8, "cohesive_energy_eV_per_atom": 3.13, "band_gap_eV": 2.75, "gap_is_direct": false, "least_direct_gap_eV": 2.79, "density_g_per_cm3": 3.43, "volume_Å3_per_atom": 21.78, "magnetic_order": "none", "dimensions_of_bonding": 3, "is_polar": true, "nearest_neighbours_Å": {"Li–Cl": 2.51, "In–Cl": 2.52, "Ag–Cl": 2.62}, "neighbours": {"Li1": "6 Cl (3 at 2.51 and 3 at 2.63 Å) [LiCl₆ octahedron, angles 84 to 94°]", "Li2": "6 Cl (3 at 2.53 and 3 at 2.71 Å) [LiCl₆ octahedron, angles 78 to 100°]", "Ag": "6 Cl (3 at 2.62 and 3 at 2.91 Å) [AgCl₆ octahedron, uneven bonds, angles 77 to 106°]", "In": "6 Cl (3 at 2.52 and 3 at 2.56 Å) [InCl₆ octahedron, angles 84 to 96°]", "Cl1": "1 In at 2.52 Å, 2 Li at 2.53 and 2.63 Å and 1 Ag at 2.91 Å", "Cl2": "2 Li at 2.51 and 2.71 Å, 1 In at 2.56 Å and 1 Ag at 2.62 Å"}, "shortest_distances_of_other_pairs_Å": {"Li–In": 3.47, "Li–Ag": 3.59}, "lowest_mixture_of_other_formulas": [{"formula": "InCl3", "space_group": "C2/m", "share_of_atoms": 0.4, "formation_energy_eV_per_atom": -1.399, "structure_is_by_analogy": true}, {"formula": "LiCl", "space_group": "Fm-3m", "share_of_atoms": 0.4, "formation_energy_eV_per_atom": -2.071, "structure_is_from": "the Materials Project"}, {"formula": "AgCl", "space_group": "Fm-3m", "share_of_atoms": 0.2, "formation_energy_eV_per_atom": -0.642, "structure_is_from": "the Materials Project"}], "energy_above_that_mixture_meV_per_atom": 8}, "notes_on_the_results": {"notes": ["Through its 6 Cl, Li1 shares a face with 1 Ag, edges with 3 In, and corners with 6 Li (Li–Cl–Li 129 to 141°) and 3 Ag. Through its 6 Cl, Li2 shares a face with 1 In, edges with 3 Ag, and corners with 6 Li (Li–Cl–Li 129 to 141°) and 3 In. Through its 6 Cl, Ag shares a face with 1 Li, edges with 3 Li, and corners with 3 Li and 6 In. Through its 6 Cl, In shares a face with 1 Li, edges with 3 Li, and corners with 3 Li and 6 Ag.", "No moments survive from a start with parallel spins.", "The band gap is indirect, from a point near k = (0, 0, 0.42) to Γ. At their nearest, the two edges' k-points lie 0.15 Å⁻¹ apart. The least direct gap lies at Γ. Here k is in the reciprocal axes of the conventional cell."]}, "run_times": {"relaxation_and_ground_state": ["The learned potential PET-MAD, first guess at the structure, which DFT may not use (10 atoms): 7 s on 4 vCPUs (AMD EPYC).", "r²SCAN single point, 2 runs (10 atoms): 21 s (50 k-points, spin-polarised) and 23 s (6×6×6 k-mesh) on 4 vCPUs (Intel Xeon).", "r²SCAN relaxation (10 atoms, 50 k-points, 5 steps): 13 s on 4 vCPUs (Intel Xeon).", "r²SCAN single point with band energies, 2 runs (10 atoms, 50 k-points): 9 s (bands at 10 k-points) and 18 s (bands at 69 k-points) on 4 vCPUs (Intel Xeon).", "Together these used 6.1 vCPU-minutes."]}}